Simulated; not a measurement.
{"formula": "TeS2", "space_group": "R-3m", "property": "band gap under pressure", "method": {"name": "r²SCAN+rVV10, from cells of slightly less and more volume with the shape and atoms relaxed, at 0 K", "program": "dft", "known_error": "In our tests of r²SCAN on nine mostly stiff crystals without moments, the gap's dE/d ln V was on average 1.0 eV from the measured one and its dE/dP 7 meV per GPa, though a soft crystal's error per GPa can be many times that."}, "notes": ["Its molecules, chains or layers are only weakly bound to one another, so the modulus, and any slope per GPa, is rough.", "The slopes leave out spin–orbit coupling, which can change them."], "caution": "Some of these results are doubtful; see the notes after them.", "values": {"gap_slope_with_pressure_meV_per_GPa": -31.1, "gap_slope_with_log_volume_eV": 0.82, "least_direct_gap_slope_with_log_volume_eV": 3.37, "hydrostatic_bulk_modulus_GPa": 26.5}, "structure": {"cell": {"a": 3.794, "c": 18.003}, "sites": [["Te", "3a", 0, 0, 0], ["S", "6c", 0, 0, 0.2475]], "relaxed_in": "r²SCAN+rVV10", "starting_structure": "a calculated one from the Open Quantum Materials Database"}, "ground_state": {"method": "r²SCAN+rVV10", "program": "dft", "energy_above_hull_meV_per_atom": 89, "band_gap_eV": 0.47, "band_gap_with_spin_orbit_eV": 0.38, "magnetic_order": "none"}, "notes_on_the_results": {"notes": ["With 2% less and more volume (steps of 0.02 in ln V), and the shape and atoms relaxed, the pressure changes by +0.59 and −0.47 GPa, which is a bulk modulus of 26.5 GPa. Each 1% of volume changes a by 0.13% and c by 0.75%.", "The r²SCAN+rVV10 gap changes by −18 meV when squeezed and by +15 meV when stretched, so dE/d ln V is 0.82 eV and dE/dP is −31.1 meV per GPa.", "The least direct gap changes by −70 meV when squeezed and by +65 meV when stretched, so its dE/d ln V is 3.37 eV and its dE/dP is −127.0 meV per GPa.", "A slope of under 1 eV in the volume is within the method's error, so even its sign is unsure.", "The remaining notes are on the crystal's structure and ground state.", "Another structure of this formula, one built by analogy with a form of TeSe₂, in space group C2, whose strongest bonds, judged by their lengths, form chains, lies 37 meV per atom below the crystal.", "In r²SCAN+rVV10, a gap as narrow as this crystal's is often half the real one, or less."]}, "run_times": {"this_property": ["r²SCAN+rVV10 relaxation in a fixed cell, 5 runs (3 atoms, 500 k-points): from 6 s (1 step) to 9 s (3 steps) on 4 vCPUs (AMD EPYC), summing to 38 s.", "r²SCAN+rVV10 single point with band energies, 3 runs (3 atoms, bands at 38 k-points): from 4 s (320 k-points) to 5 s (256 k-points) on 4 vCPUs (AMD EPYC), summing to 14 s.", "Together these used 3.5 vCPU-minutes."]}}